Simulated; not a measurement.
{"material": "WIr₃ on diamond(111)", "family": "contacts to diamond", "design": {"semiconductor": "diamond", "face": "(111)", "contact": "WIr3", "termination": null}, "name": "WIr₃ on diamond(111)", "semiconductor": "diamond", "semiconductor_face": "(111)", "contact": "WIr3", "contact_structure": "relaxed from COD 1538094", "contact_space_group": "P6_3/mmc", "spin": "none, so any magnetic order is left out", "terminating_element": null, "segregated_element": null, "method": "Periodic cells of alternating semiconductor and contact, each with two interfaces and its own orientation of the contact, which takes the strain. The learned potential PET-MAD chose each cell's endings and arrangement. Our DFT code then relaxed all but the semiconductor's middle in r²SCAN (PAW, 480 eV). A barrier joins r²SCAN's Fermi level to the bulk's HSE06 band edges through the electrostatic potential in that middle, with spin–orbit coupling in the valence edge. It and the interface energy are means of the cell's two interfaces. The interface energy is against the bulk semiconductor and the strained contact, whose strain energy is the learned potential's, at the chemical potentials given, which are in the middle of any range that is left free, and against the pure element for any added atoms. That with no reservoir has each cell at the potentials that favour it least, of those that the two crystals allow. A relaxation has settled once its forces are under 0.12 eV/Å and the next step promises under 0.03 eV, or once they are under 0.35 eV/Å and two steps have gained under 0.03 eV.", "check_against_measurements": {"summary": "This method failed its comparison with measurements on such contacts. Against published hole barriers of 38 contacts on bare or terminated diamond, it was 0.62 eV off (root mean square), and 0.31 eV too high on average. The difference between two contacts or terminations was 0.66 eV off, which ties with the 0.67 eV of predicting none. Compounds and interface energies are unchecked. That comparison came before terminated faces were made to keep their order, and a rerun of most of those cases was no better. The calculated gap is 5.30 eV, against a measured 5.47 (as quoted by Baumann and Nemanich, Journal of Applied Physics 83, 2072, 1998). So these values are this method's, and aren't known to be a real contact's.", "properties": {}}, "notes": ["with one cell, the barrier is that of the arrangement found, and another search could give a different one", "every interface is clean and at 0 K; the search lets the outer 3 to 4 Å of each crystal mix, which for a reactive metal can take up most or all of the contact, as that may be only 11 Å thick", "the search is short and can miss the lowest arrangement, and the barriers have no image lowering or band bending", "the k-mesh is shifted to leave out the zone's centre, so states at a band's very edge aren't sampled; a negative barrier means that the Fermi level lies in the band, and its size is rough", "VASP supplied the band edges' small steps from the k-mesh to the true extrema, and the spin–orbit shift"], "electron_barrier_eV": 3.9, "hole_barrier_eV": 1.4, "hse06_band_gap_eV": 5.3, "interface_energy_J_per_m2": 4.21, "interface_energy_with_no_reservoir_J_per_m2": 4.39, "values_are": "means over the cells", "cells_without_a_result": 0, "barrier_standard_error_eV": 0.14, "barrier_standard_error_is": "from the 0.14 eV by which such a contact's cells usually scatter", "chemical_potentials_against_the_elements_eV": {"C": 0.0, "W": -0.73, "Ir": -0.24}, "cells": [{"contact_face": "(11-20)", "contact_strains_percent": [5.6, -0.8], "area_angstrom2": 43.9, "formula": "C160Ir32W12", "electron_barrier_eV": 3.9, "hole_barrier_eV": 1.4, "interface_energy_J_per_m2": 4.21, "k_mesh": [6, 4, 1], "largest_force_eV_per_angstrom": 0.229, "relaxation_settled": true, "thickest_mixed_layer_angstrom": 0.0, "contact_atoms": 44, "contact_atoms_over_3.6_angstrom_from_the_semiconductors": 28, "structure_from_the_learned_potential": {"lattice_angstrom": [[0.0, 4.361, 0.0], [-10.071, 0.0, 0.0], [0.001, 1.606, 36.165]], "species": ["W", "W", "Ir", "Ir", "Ir", "Ir", "Ir", "Ir", "W", "W", "Ir", "Ir", "C", "C", "C", "C", "C", "C", "C", "C", "C", "C", "C", "C", "C", "C", "C", "C", "C", "C", "C", "C", "C", "C", "C", "C", "C", "C", "C", "C", "C", "C", "C", "C", "C", "C", "C", "C", "C", "C", "C", "C", "C", "C", "C", "C", "C", "C", "C", "C", "C", "C", "C", "C", "C", "C", "C", "C", "C", "C", "C", "C", "C", "C", "C", "C", "C", "C", "C", "C", "C", "C", "C", "C", "C", "C", "C", "C", "C", "C", "C", "C", "C", "C", "C", "C", "C", "C", "C", "C", "C", "C", "C", "C", "C", "C", "C", "C", "C", "C", "C", "C", "C", "C", "C", "C", "C", "C", "C", "C", "C", "C", "C", "C", "C", "C", "C", "C", "C", "C", "C", "C", "C", "C", "C", "C", "C", "C", "C", "C", "C", "C", "C", "C", "C", "C", "C", "C", "C", "C", "C", "C", "C", "C", "C", "C", "C", "C", "C", "C", "C", "C", "C", "C", "C", "C", "C", "C", "C", "C", "C", "C", "Ir", "Ir", "W", "W", "Ir", "Ir", "Ir", "Ir", "Ir", "Ir", "W", "W", "Ir", "Ir", "Ir", "Ir", "Ir", "Ir", "W", "W", "Ir", "Ir", "Ir", "Ir", "Ir", "Ir", "W", "W", "Ir", "Ir", "Ir", "Ir"], "cartesian_positions_angstrom": [[-9.03, 0.652, -14.969], [-2.305, 2.834, -14.966], [-7.377, 2.835, -15.005], [-3.962, 0.654, -15.008], [-9.913, 2.85, -13.644], [-1.423, 0.671, -13.64], [-4.883, 2.84, -13.648], [-6.457, 0.658, -13.643], [-3.996, 0.686, -12.348], [-7.342, 2.866, -12.346], [-8.955, 0.65, -12.305], [-2.386, 2.832, -12.303], [-5.015, 0.017, -10.555], [-6.318, 2.195, -10.554], [-10.037, 0.035, -10.53], [-1.3, 2.214, -10.534], [-2.52, 4.325, -10.508], [-8.815, 2.14, -10.514], [-7.581, 4.345, -10.506], [-3.756, 2.171, -10.512], [-0.007, 2.917, -10.121], [-1.256, 0.741, -10.118], [-5.039, 2.916, -10.09], [-6.298, 0.734, -10.09], [-7.567, 2.886, -10.013], [-3.77, 0.714, -10.016], [-8.818, 0.718, -9.94], [-2.517, 2.899, -9.943], [-6.302, 0.723, -8.489], [-5.04, 2.903, -8.489], [-10.073, 2.911, -8.492], [-1.255, 0.729, -8.489], [-3.775, 0.729, -8.452], [-7.56, 2.902, -8.448], [-8.805, 0.723, -8.43], [-2.528, 2.904, -8.433], [-6.298, 3.633, -7.973], [-5.042, 1.452, -7.98], [-1.262, 3.633, -7.967], [0.004, 1.46, -7.967], [-7.552, 1.452, -7.951], [-3.785, 3.634, -7.959], [-2.515, 1.448, -7.955], [-8.815, 3.629, -7.957], [-6.293, 3.63, -6.416], [-0.003, 1.459, -6.416], [-1.255, 3.636, -6.416], [-5.034, 1.451, -6.426], [-7.556, 1.453, -6.41], [-3.779, 3.633, -6.418], [-8.816, 3.63, -6.415], [-2.513, 1.454, -6.413], [-1.257, 2.182, -5.904], [-2.518, 0.002, -5.91], [-6.293, 2.174, -5.908], [-7.553, -0.002, -5.906], [-0.002, 0.002, -5.908], [-3.778, 2.179, -5.909], [-8.816, 2.183, -5.9], [-5.035, -0.003, -5.906], [-1.258, 2.179, -4.368], [-10.07, -0.004, -4.372], [-2.512, 0.002, -4.372], [-8.814, 2.178, -4.363], [-3.775, 2.18, -4.37], [-7.548, 4.36, -4.366], [-6.291, 2.185, -4.368], [-5.038, 0.001, -4.364], [-3.774, 0.726, -3.856], [-5.032, 2.906, -3.854], [-1.253, 0.725, -3.854], [-2.515, 2.909, -3.858], [-8.813, 0.722, -3.857], [-0.002, 2.906, -3.853], [-6.294, 0.732, -3.853], [-7.554, 2.906, -3.856], [-3.777, 0.727, -2.313], [-5.036, 2.907, -2.313], [-1.259, 0.727, -2.313], [-2.518, 2.907, -2.313], [-8.812, 0.727, -2.313], [0.0, 2.907, -2.313], [-6.294, 0.727, -2.313], [-7.553, 2.907, -2.313], [-2.518, 1.454, -1.799], [-3.777, 3.634, -1.799], [0.0, 1.454, -1.799], [-1.259, 3.634, -1.799], [-7.553, 1.454, -1.799], [-8.812, 3.634, -1.799], [-5.036, 1.454, -1.799], [-6.294, 3.634, -1.799], [-2.518, 1.454, -0.257], [-3.777, 3.634, -0.257], [0.0, 1.454, -0.257], [-1.259, 3.634, -0.257], [-7.553, 1.454, -0.257], [-8.812, 3.634, -0.257], [-5.036, 1.454, -0.257], [-6.294, 3.634, -0.257], [-1.259, 2.18, 0.257], [-2.518, 4.361, 0.257], [-8.812, 2.18, 0.257], [0.0, 4.361, 0.257], [-6.294, 2.18, 0.257], [-7.553, 4.361, 0.257], [-3.777, 2.18, 0.257], [-5.036, 4.361, 0.257], [-1.259, 2.18, 1.799], [-2.518, 4.361, 1.799], [-8.812, 2.18, 1.799], [0.0, 4.361, 1.799], [-6.294, 2.18, 1.799], [-7.553, 4.361, 1.799], [-3.777, 2.18, 1.799], [-5.036, 4.361, 1.799], [0.0, 2.907, 2.313], [-1.259, 0.727, 2.313], [-7.553, 2.907, 2.313], [-8.812, 0.727, 2.313], [-5.036, 2.907, 2.313], [-6.294, 0.727, 2.313], [-2.518, 2.907, 2.313], [-3.777, 0.727, 2.313], [-0.003, 2.914, 3.862], [-1.258, 0.729, 3.857], [-7.551, 2.915, 3.857], [-8.815, 0.732, 3.856], [-5.034, 2.913, 3.851], [-6.292, 0.731, 3.854], [-2.514, 2.907, 3.861], [-3.779, 0.728, 3.852], [-8.817, 3.639, 4.371], [-7.55, 1.461, 4.364], [-3.778, 3.64, 4.36], [-6.285, 3.636, 4.366], [-2.516, 1.451, 4.365], [-10.074, 1.456, 4.374], [-1.26, 3.639, 4.375], [-5.038, 1.457, 4.364], [-8.815, 3.634, 5.909], [-7.547, 1.457, 5.899], [-3.783, 3.638, 5.898], [-2.519, 1.454, 5.901], [-6.294, 3.632, 5.91], [-1.264, 3.626, 5.927], [-5.046, 1.456, 5.91], [0.002, 1.451, 5.927], [-7.556, 4.365, 6.378], [-3.777, 2.184, 6.378], [-8.801, 2.178, 6.399], [-2.528, 4.362, 6.4], [-6.299, 2.184, 6.435], [-1.263, 2.171, 6.442], [-5.039, 0.002, 6.427], [-10.074, 4.357, 6.441], [-7.546, 0.006, 7.891], [-3.784, 2.188, 7.894], [-8.801, 2.193, 7.968], [-2.533, 0.017, 7.97], [-1.263, 2.173, 8.046], [-10.067, 4.35, 8.047], [-6.295, 2.172, 8.062], [-5.041, 4.35, 8.062], [-7.556, 2.944, 8.459], [-8.784, 0.738, 8.457], [-2.546, 2.918, 8.455], [-3.78, 0.766, 8.46], [-6.333, 0.697, 8.479], [-5.001, 2.872, 8.477], [-10.049, 2.885, 8.504], [-1.281, 0.708, 8.502], [-3.915, 2.257, 10.252], [-7.406, 0.076, 10.255], [-9.024, 2.219, 10.299], [-2.298, 0.042, 10.299], [-9.913, 0.07, 11.599], [-1.414, 2.254, 11.598], [-6.456, 2.237, 11.596], [-4.869, 0.058, 11.596], [-8.991, 2.253, 12.955], [-2.332, 0.074, 12.957], [-3.984, 2.254, 12.92], [-7.334, 0.073, 12.923], [-9.857, 0.075, 14.34], [-1.465, 2.256, 14.342], [-4.811, 0.074, 14.319], [-6.507, 2.257, 14.32], [-3.956, 2.256, 15.689], [-7.372, 0.077, 15.69], [-9.026, 2.256, 15.715], [-2.299, 0.076, 15.716], [-4.82, 0.077, 17.037], [-6.506, 2.258, 17.039], [-9.854, 0.075, 17.079], [-1.468, 2.257, 17.081], [-8.992, 2.256, 18.426], [-2.339, 0.078, 18.428], [-3.994, 2.258, 18.403], [-7.335, 0.077, 18.404], [-9.852, 0.076, 19.795], [-1.477, 2.257, 19.798], [-4.825, 0.077, 19.776], [-6.5, 2.259, 19.778]]}, "structure_relaxed_in_r2scan": {"lattice_angstrom": [[0.0, 4.361, 0.0], [-10.071, 0.0, 0.0], [0.002, 1.622, 36.149]], "species": ["W", "W", "Ir", "Ir", "Ir", "Ir", "Ir", "Ir", "W", "W", "Ir", "Ir", "C", "C", "C", "C", "C", "C", "C", "C", "C", "C", "C", "C", "C", "C", "C", "C", "C", "C", "C", "C", "C", "C", "C", "C", "C", "C", "C", "C", "C", "C", "C", "C", "C", "C", "C", "C", "C", "C", "C", "C", "C", "C", "C", "C", "C", "C", "C", "C", "C", "C", "C", "C", "C", "C", "C", "C", "C", "C", "C", "C", "C", "C", "C", "C", "C", "C", "C", "C", "C", "C", "C", "C", "C", "C", "C", "C", "C", "C", "C", "C", "C", "C", "C", "C", "C", "C", "C", "C", "C", "C", "C", "C", "C", "C", "C", "C", "C", "C", "C", "C", "C", "C", "C", "C", "C", "C", "C", "C", "C", "C", "C", "C", "C", "C", "C", "C", "C", "C", "C", "C", "C", "C", "C", "C", "C", "C", "C", "C", "C", "C", "C", "C", "C", "C", "C", "C", "C", "C", "C", "C", "C", "C", "C", "C", "C", "C", "C", "C", "C", "C", "C", "C", "C", "C", "C", "C", "C", "C", "C", "C", "Ir", "Ir", "W", "W", "Ir", "Ir", "Ir", "Ir", "Ir", "Ir", "W", "W", "Ir", "Ir", "Ir", "Ir", "Ir", "Ir", "W", "W", "Ir", "Ir", "Ir", "Ir", "Ir", "Ir", "W", "W", "Ir", "Ir", "Ir", "Ir"], "cartesian_positions_angstrom": [[-9.025, 0.65, -14.959], [-2.306, 2.831, -14.959], [-7.351, 2.822, -15.022], [-3.98, 0.642, -15.022], [-9.932, 2.846, -13.65], [-1.399, 0.666, -13.65], [-4.89, 2.82, -13.697], [-6.441, 0.64, -13.697], [-4.012, 0.664, -12.377], [-7.319, 2.845, -12.376], [-8.92, 0.643, -12.307], [-2.411, 2.824, -12.308], [-5.015, 0.016, -10.556], [-6.317, 2.198, -10.554], [-10.031, 0.026, -10.541], [-1.297, 2.207, -10.544], [-2.517, 4.323, -10.531], [-8.814, 2.142, -10.531], [-7.576, 4.353, -10.521], [-3.753, 2.173, -10.522], [-0.004, 2.91, -10.121], [-1.255, 0.731, -10.126], [-5.033, 2.915, -10.101], [-6.297, 0.735, -10.098], [-7.563, 2.894, -10.014], [-3.77, 0.715, -10.016], [-8.816, 0.717, -9.95], [-2.513, 2.898, -9.952], [-6.297, 0.725, -8.498], [-5.027, 2.905, -8.5], [-10.069, 2.912, -8.494], [-1.254, 0.726, -8.501], [-3.768, 0.73, -8.462], [-7.559, 2.91, -8.46], [-8.807, 0.727, -8.435], [-2.521, 2.906, -8.438], [-6.287, 3.633, -7.985], [-5.038, 1.454, -7.983], [-1.256, 3.637, -7.972], [-0.002, 1.458, -7.974], [-7.549, 1.455, -7.96], [-3.776, 3.637, -7.959], [-2.51, 1.448, -7.96], [-8.813, 3.632, -7.954], [-6.292, 3.636, -6.429], [-0.006, 1.454, -6.422], [-1.259, 3.638, -6.422], [-5.039, 1.454, -6.428], [-7.548, 1.456, -6.421], [-3.782, 3.631, -6.42], [-8.816, 3.631, -6.412], [-2.512, 1.452, -6.418], [-1.257, 2.184, -5.908], [-2.521, 0.001, -5.91], [-6.294, 2.183, -5.912], [-7.551, 0.002, -5.914], [-0.003, -0.001, -5.907], [-3.778, 2.176, -5.912], [-8.814, 2.178, -5.909], [-5.034, 0.001, -5.913], [-1.261, 2.179, -4.366], [-10.071, -0.003, -4.365], [-2.521, 0.001, -4.367], [-8.813, 2.179, -4.367], [-3.778, 2.18, -4.368], [-7.551, 4.359, -4.369], [-6.293, 2.181, -4.369], [-5.04, -0.003, -4.37], [-3.783, 0.726, -3.856], [-5.037, 2.906, -3.853], [-1.259, 0.725, -3.854], [-2.519, 2.908, -3.855], [-8.812, 0.725, -3.855], [-0.002, 2.903, -3.853], [-6.294, 0.728, -3.854], [-7.552, 2.906, -3.856], [-3.777, 0.727, -2.313], [-5.036, 2.907, -2.313], [-1.259, 0.727, -2.313], [-2.518, 2.907, -2.313], [-8.812, 0.727, -2.313], [0.0, 2.907, -2.313], [-6.294, 0.727, -2.313], [-7.553, 2.907, -2.313], [-2.518, 1.454, -1.799], [-3.777, 3.634, -1.799], [0.0, 1.454, -1.799], [-1.259, 3.634, -1.799], [-7.553, 1.454, -1.799], [-8.812, 3.634, -1.799], [-5.036, 1.454, -1.799], [-6.294, 3.634, -1.799], [-2.518, 1.454, -0.257], [-3.777, 3.634, -0.257], [0.0, 1.454, -0.257], [-1.259, 3.634, -0.257], [-7.553, 1.454, -0.257], [-8.812, 3.634, -0.257], [-5.036, 1.454, -0.257], [-6.294, 3.634, -0.257], [-1.259, 2.18, 0.257], [-2.518, 4.361, 0.257], [-8.812, 2.18, 0.257], [0.0, 4.361, 0.257], [-6.294, 2.18, 0.257], [-7.553, 4.361, 0.257], [-3.777, 2.18, 0.257], [-5.036, 4.361, 0.257], [-1.259, 2.18, 1.799], [-2.518, 4.361, 1.799], [-8.812, 2.18, 1.799], [0.0, 4.361, 1.799], [-6.294, 2.18, 1.799], [-7.553, 4.361, 1.799], [-3.777, 2.18, 1.799], [-5.036, 4.361, 1.799], [0.0, 2.907, 2.313], [-1.259, 0.727, 2.313], [-7.553, 2.907, 2.313], [-8.812, 0.727, 2.313], [-5.036, 2.907, 2.313], [-6.294, 0.727, 2.313], [-2.518, 2.907, 2.313], [-3.777, 0.727, 2.313], [-0.004, 2.905, 3.856], [-1.257, 0.724, 3.856], [-7.55, 2.913, 3.856], [-8.807, 0.726, 3.857], [-5.033, 2.91, 3.854], [-6.294, 0.727, 3.854], [-2.519, 2.908, 3.856], [-3.78, 0.733, 3.853], [-8.819, 3.632, 4.365], [-7.548, 1.461, 4.364], [-3.778, 3.644, 4.362], [-6.286, 3.634, 4.371], [-2.513, 1.453, 4.36], [-10.069, 1.45, 4.372], [-1.26, 3.632, 4.373], [-5.042, 1.455, 4.37], [-8.819, 3.636, 5.906], [-7.55, 1.453, 5.905], [-3.777, 3.635, 5.904], [-2.514, 1.459, 5.901], [-6.29, 3.627, 5.921], [-1.26, 3.633, 5.927], [-5.043, 1.447, 5.92], [-0.001, 1.455, 5.928], [-7.556, 4.358, 6.383], [-3.776, 2.177, 6.382], [-8.802, 2.181, 6.405], [-2.525, 4.366, 6.405], [-6.296, 2.176, 6.444], [-1.26, 2.182, 6.445], [-5.035, -0.005, 6.444], [-10.074, 4.364, 6.445], [-7.548, 0.009, 7.898], [-3.78, 2.189, 7.896], [-8.803, 2.191, 7.959], [-2.525, 0.013, 7.96], [-1.261, 2.176, 8.044], [-10.068, 4.354, 8.046], [-6.293, 2.175, 8.068], [-5.038, 4.354, 8.07], [-7.552, 2.945, 8.477], [-8.788, 0.733, 8.47], [-2.541, 2.915, 8.468], [-3.778, 0.765, 8.477], [-6.331, 0.699, 8.489], [-4.998, 2.876, 8.488], [-10.047, 2.891, 8.5], [-1.28, 0.713, 8.5], [-3.883, 2.264, 10.253], [-7.445, 0.083, 10.254], [-9.046, 2.242, 10.322], [-2.281, 0.062, 10.322], [-9.924, 0.087, 11.642], [-1.404, 2.267, 11.642], [-6.432, 2.241, 11.596], [-4.895, 0.06, 11.595], [-9.014, 2.265, 12.968], [-2.314, 0.085, 12.968], [-3.988, 2.256, 12.904], [-7.34, 0.076, 12.905], [-9.863, 0.091, 14.36], [-1.464, 2.272, 14.359], [-4.826, 0.081, 14.324], [-6.502, 2.262, 14.324], [-3.95, 2.262, 15.685], [-7.377, 0.081, 15.685], [-9.023, 2.265, 15.705], [-2.305, 0.085, 15.705], [-4.837, 0.085, 17.016], [-6.491, 2.265, 17.016], [-9.872, 0.083, 17.078], [-1.455, 2.264, 17.078], [-8.986, 2.267, 18.41], [-2.341, 0.087, 18.409], [-3.987, 2.263, 18.389], [-7.34, 0.083, 18.389], [-9.861, 0.087, 19.771], [-1.466, 2.267, 19.771], [-4.828, 0.077, 19.735], [-6.5, 2.257, 19.735]]}}], "notes_on_the_results": {"notes": ["the search could add or remove atoms at the chemical potentials given, as if from a reservoir, and the interface energy includes what that gained; had the two crystals been their only source, with pure elements left over, the same cells would give 4.39 J/m², or less if those elements reacted in turn"]}, "run_times": ["structure search with the learned potential PET-MAD (204 atoms): 1,272 s on 16 vCPUs (AMD EPYC).", "r²SCAN relaxation in our DFT code (204 atoms): 1,099 s on 16 vCPUs (Intel Xeon).", "r²SCAN single point in our DFT code (204 atoms): 1,011 s on 16 vCPUs (Intel Xeon)."]}